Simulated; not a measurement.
{"material": "amorphous SiO₂/largely crystalline HfO₂ with an oxide layer of Li", "family": "dipole layers between amorphous silica and largely crystalline hafnia", "design": {"dopant": "Li", "codopant": null, "share": 50}, "added_cations_1e14_per_cm2": {"Li": 7.26}, "method": "Learned potentials made this structure. NEP89 quenched the two films, and PET-MAD relaxed them, and then, with every mass set to 25 u, melted the middle of the stack at 5000 K, held it at 3200 K for 4.5 ps, cooled it to 1400 K in 9 ps and then to 100 K, and relaxed it. r²SCAN at 500 eV (PAW, Γ point, dipole correction) then relaxed it for up to 12 steps, towards 0.12 eV/Å. Atoms tagged 0 stayed where the potentials put them, and those tagged 2 moved as one body. The undoped stacks' and crystalline oxides' values were calculated beforehand in the DFT code, with the same PAW files. A threshold shift is the vacuum step of a blank, which is the same stack with a layer of HfO₂, less this stack's.", "check_against_measurements": "This method missed its check: for six elements, differences between mean shifts were 0.32 V off, where 0.25 was allowed and predicting no change gives 0.44. That supports a large change's direction, and not its size. The other quantities are unchecked. No measured shift was compared for Li.", "limits": "There is no silicon channel, gate metal or fixed charge, and the layer was put at the interface by hand. The potentials have no explicit long-range electrostatics. PET-MAD's energies favour large dipoles more than r²SCAN's do, so it probably exaggerates differences between layers. The slab's free faces can set its gap. The melt's height is fixed by an assumed volume for each oxide, which the added thickness mostly repeats.", "note": "This is one small glass. Its step scatters from glass to glass by 0.6 to 1.2 V, depending on the layer, so only the mean of many is a prediction. A state's shares are as the DFT code divides it among the atoms, and another division would give other shares.", "zero_of_the_shifts": "The blank only adds HfO₂ to HfO₂, which should shift nothing, yet its vacuum step lies 0.26 ± 0.05 V from that of the stack with no layer, for an unknown cause. So the zero of these shifts is unsure by about that much, and those from the blank were mostly more negative than the measured ones.", "threshold_shift_of_all_cells_V": {"mean": -0.852, "standard_error": 0.079, "cells": 126, "mean_from_the_stack_with_no_layer": -0.586}, "r2SCAN": {"vacuum_step_hafnia_less_silica_eV": 0.184, "slab_gap_eV": 3.805, "highest_filled_state_shares": {"O": 0.95, "Si": 0.0, "Hf": 0.04, "Li": 0.0}, "lowest_empty_state_shares": {"O": 0.59, "Si": 0.4, "Hf": 0.0, "Li": 0.01}, "threshold_shift_V": -1.45, "largest_force_left_eV_per_angstrom": 0.095, "dopants": {"Li": {"effective_coordination_number": 3.58, "oxygen_bond_angstrom": 1.998, "share_of_its_oxygens_on_Si": 0.5, "share_of_its_oxygens_on_Hf": 0.62}}, "Si_O_Si_bridges": 43, "oxygens_on_one_Si": 10, "O_O_bonds": 0}, "structure_from_the_learned_potentials": {"cell_angstrom": [10.5, 10.5, 27.0], "elements": "O O Si O O O O O O Si Si O Si Si Si O O O Si O O O Si O O O Si Si O O Si O O O Si O Si O O Si O O O O O Si O Si O Si Si O O Si Si Si O O O O O Si O O O O Si Si O O O O Hf O O Hf Hf O O Hf O O O Hf O O O O O O O O O Hf O O O Hf Hf O O Hf O Hf O O Hf O Hf O Hf O O O Hf O Hf Hf O O O O O Hf Hf O Hf Hf Hf Hf O O O O O O Hf O O O O Hf O O O Li O Li O Li Li Li Li Li O Li", "tags": "011110111000001011111011111000010110111000100010011000110110111011010101211221211111222112112222112221111222212121111222221121121111112211222222111111111111", "positions_angstrom": [[4.499, 5.243, 7.924], [2.128, 2.866, 9.458], [3.521, 6.259, 11.251], [8.901, 8.728, 14.588], [2.813, 9.415, 12.128], [5.368, 9.921, 7.753], [3.551, 6.139, 12.822], [8.987, 0.294, 10.265], [10.321, 6.308, 10.35], [0.792, 3.009, 8.574], [7.914, 2.068, 6.3], [8.447, 5.785, 8.433], [2.76, 0.124, 5.559], [0.438, 2.083, 5.789], [8.71, 6.46, 9.91], [2.792, 8.955, 5.146], [8.788, 4.589, 13.349], [8.489, 8.091, 9.787], [7.546, 5.374, 12.693], [7.852, 5.789, 11.087], [0.059, 8.794, 11.184], [0.823, 3.657, 5.404], [3.761, 10.037, 10.963], [6.008, 1.289, 9.691], [1.706, 0.827, 13.824], [7.684, 2.629, 10.943], [3.005, 2.532, 10.831], [3.788, 9.513, 7.947], [1.086, 4.467, 7.855], [6.609, 2.054, 5.294], [2.963, 7.455, 5.977], [4.909, 6.594, 10.375], [4.731, 3.863, 5.669], [3.39, 4.846, 10.306], [4.82, 5.187, 9.498], [4.02, 1.155, 5.141], [0.68, 7.299, 11.413], [8.112, 9.138, 12.151], [5.281, 10.042, 11.578], [8.201, 5.135, 6.976], [9.337, 1.757, 5.546], [6.716, 5.608, 6.407], [9.961, 2.022, 12.008], [8.079, 3.522, 7.004], [2.84, 0.066, 7.178], [6.01, 0.874, 8.169], [6.013, 4.11, 9.616], [5.057, 2.26, 5.827], [9.622, 5.495, 6.206], [9.157, 1.899, 10.642], [6.112, 2.719, 10.468], [3.342, 8.028, 7.454], [1.396, 0.926, 5.099], [5.08, 5.308, 6.394], [2.78, 10.143, 13.61], [7.704, 8.406, 13.544], [7.493, 1.018, 7.49], [9.575, 2.331, 14.75], [0.681, 6.927, 12.973], [1.676, 6.366, 5.994], [2.167, 7.037, 10.737], [5.732, 0.016, 13.092], [9.94, 2.777, 9.467], [4.261, 6.503, 5.596], [3.64, 9.293, 9.544], [7.394, 6.853, 13.417], [0.707, 5.04, 6.343], [9.024, 9.256, 10.817], [0.707, 1.94, 7.371], [1.127, 7.178, 15.775], [5.08, 1.998, 7.44], [6.812, 1.154, 13.263], [9.056, 4.723, 20.362], [5.75, 10.08, 18.206], [5.578, 2.232, 17.405], [3.804, 2.137, 21.467], [7.304, 2.138, 21.469], [2.201, 3.003, 12.094], [5.553, 6.086, 21.842], [2.152, 8.88, 16.639], [3.836, 0.1, 16.378], [6.279, 9.166, 14.007], [9.265, 7.351, 17.598], [8.828, 9.016, 16.644], [0.3, 8.86, 20.086], [9.057, 3.281, 21.891], [3.804, 8.859, 20.083], [7.348, 0.046, 16.164], [4.271, 3.014, 14.874], [3.808, 6.138, 19.884], [5.529, 5.428, 18.169], [2.083, 4.92, 18.22], [7.298, 8.858, 20.084], [9.049, 9.972, 20.369], [7.302, 6.139, 19.884], [9.05, 0.838, 21.842], [1.755, 2.111, 16.941], [0.421, 6.101, 17.654], [5.552, 9.976, 20.372], [7.308, 3.609, 20.076], [2.053, 3.279, 21.885], [0.386, 0.952, 17.724], [1.302, 4.391, 14.031], [0.731, 2.533, 13.463], [6.952, 7.891, 16.703], [0.304, 6.14, 19.882], [5.557, 4.726, 20.36], [5.553, 0.841, 21.848], [0.301, 7.382, 21.472], [8.958, 10.227, 18.269], [3.802, 7.384, 21.472], [7.342, 4.789, 16.125], [9.048, 8.527, 21.896], [4.122, 8.038, 16.845], [2.263, 6.016, 14.424], [3.561, 5.546, 15.828], [7.405, 6.079, 17.672], [0.302, 2.136, 21.466], [2.052, 6.084, 21.838], [3.806, 3.608, 20.074], [2.052, 0.837, 21.839], [0.3, 0.889, 19.883], [10.435, 4.982, 16.057], [7.189, 1.196, 17.852], [7.299, 7.383, 21.473], [0.237, 9.883, 16.372], [9.022, 3.707, 16.126], [2.052, 9.971, 20.367], [5.549, 9.352, 16.337], [3.65, 6.181, 17.734], [6.258, 4.451, 12.905], [9.036, 4.881, 18.218], [1.957, 10.18, 18.267], [1.978, 7.462, 18.07], [3.81, 0.889, 19.885], [2.052, 8.526, 21.895], [3.777, 2.141, 16.435], [3.102, 0.946, 10.633], [7.3, 0.889, 19.886], [0.304, 3.609, 20.072], [5.549, 8.53, 21.901], [2.056, 4.723, 20.36], [9.053, 6.086, 21.84], [5.555, 3.283, 21.887], [4.665, 2.77, 11.248], [10.165, 5.5, 14.004], [2.431, 8.905, 14.576], [7.782, 2.87, 13.005], [4.29, 0.255, 13.819], [1.594, 5.589, 9.444], [4.638, 3.463, 13.091], [8.237, 0.867, 14.515], [3.843, 0.039, 18.277], [5.61, 4.466, 15.083], [9.003, 2.165, 17.474], [0.391, 8.372, 14.3]]}, "structure_after_r2SCAN": {"cell_angstrom": [10.5, 10.5, 27.0], "elements": "O O Si O O O O O O Si Si O Si Si Si O O O Si O O O Si O O O Si Si O O Si O O O Si O Si O O Si O O O O O Si O Si O Si Si O O Si Si Si O O O O O Si O O O O Si Si O O O O Hf O O Hf Hf O O Hf O O O Hf O O O O O O O O O Hf O O O Hf Hf O O Hf O Hf O O Hf O Hf O Hf O O O Hf O Hf Hf O O O O O Hf Hf O Hf Hf Hf Hf O O O O O O Hf O O O O Hf O O O Li O Li O Li Li Li Li Li O Li", "tags": "011110111000001011111011111000010110111000100010011000110110111011010101211221211111222112112222112221111222212121111222221121121111112211222222111111111111", "positions_angstrom": [[4.499, 5.243, 7.924], [2.126, 2.931, 9.455], [3.516, 6.343, 11.214], [8.851, 8.78, 14.51], [2.727, 9.53, 12.072], [5.368, 9.921, 7.753], [3.542, 6.273, 12.786], [8.975, 0.353, 10.214], [10.296, 6.363, 10.326], [0.792, 3.009, 8.574], [7.914, 2.068, 6.3], [8.447, 5.785, 8.433], [2.76, 0.124, 5.559], [0.438, 2.083, 5.789], [8.698, 6.536, 9.863], [2.792, 8.955, 5.146], [8.758, 4.7, 13.215], [8.498, 8.162, 9.68], [7.496, 5.468, 12.601], [7.782, 5.925, 11.015], [0.049, 8.864, 11.094], [0.823, 3.657, 5.404], [3.726, 10.072, 10.916], [6.025, 1.318, 9.682], [1.654, 0.883, 13.841], [7.696, 2.684, 10.905], [3.01, 2.541, 10.806], [3.788, 9.513, 7.947], [1.086, 4.467, 7.855], [6.609, 2.054, 5.294], [2.963, 7.455, 5.977], [4.899, 6.657, 10.327], [4.731, 3.863, 5.669], [3.39, 4.895, 10.327], [4.812, 5.222, 9.5], [4.02, 1.155, 5.141], [0.664, 7.376, 11.357], [8.087, 9.163, 12.058], [5.242, 10.054, 11.525], [8.201, 5.135, 6.976], [9.337, 1.757, 5.546], [6.716, 5.608, 6.407], [9.961, 2.05, 11.995], [8.079, 3.522, 7.004], [2.84, 0.066, 7.178], [6.01, 0.874, 8.169], [5.998, 4.138, 9.612], [5.057, 2.26, 5.827], [9.622, 5.495, 6.206], [9.155, 1.942, 10.633], [6.116, 2.75, 10.465], [3.342, 8.028, 7.454], [1.396, 0.926, 5.099], [5.08, 5.308, 6.394], [2.735, 10.223, 13.57], [7.656, 8.47, 13.465], [7.493, 1.018, 7.49], [9.517, 2.462, 14.704], [0.654, 7.026, 12.917], [1.676, 6.366, 5.994], [2.146, 7.086, 10.685], [5.689, 0.091, 13.014], [9.943, 2.804, 9.456], [4.261, 6.503, 5.596], [3.615, 9.27, 9.531], [7.285, 6.927, 13.353], [0.707, 5.04, 6.343], [9.012, 9.312, 10.738], [0.707, 1.94, 7.371], [1.081, 7.266, 15.708], [5.08, 1.998, 7.44], [6.75, 1.252, 13.15], [9.01, 4.84, 20.275], [5.712, 10.185, 18.122], [5.532, 2.34, 17.346], [3.759, 2.253, 21.38], [7.259, 2.254, 21.382], [2.199, 2.954, 12.081], [5.508, 6.202, 21.755], [2.105, 8.978, 16.579], [3.813, 0.229, 16.286], [6.251, 9.263, 13.927], [9.216, 7.449, 17.515], [8.783, 9.109, 16.568], [0.255, 8.976, 19.999], [9.011, 3.397, 21.804], [3.758, 8.975, 19.996], [7.305, 0.147, 16.078], [4.249, 3.11, 14.812], [3.762, 6.254, 19.797], [5.484, 5.532, 18.088], [2.043, 5.034, 18.122], [7.253, 8.974, 19.997], [9.003, 10.088, 20.282], [7.256, 6.255, 19.797], [9.004, 0.954, 21.755], [1.685, 2.208, 16.822], [0.378, 6.203, 17.565], [5.506, 10.092, 20.285], [7.263, 3.725, 19.989], [2.008, 3.395, 21.798], [0.333, 1.05, 17.632], [1.297, 4.48, 13.938], [0.704, 2.604, 13.46], [6.9, 7.993, 16.631], [0.259, 6.256, 19.795], [5.511, 4.842, 20.274], [5.507, 0.957, 21.761], [0.255, 7.499, 21.385], [8.908, 10.318, 18.181], [3.757, 7.5, 21.385], [7.297, 4.92, 16.037], [9.003, 8.643, 21.809], [4.079, 8.153, 16.795], [2.23, 6.118, 14.367], [3.544, 5.659, 15.751], [7.352, 6.197, 17.591], [0.257, 2.252, 21.379], [2.006, 6.2, 21.751], [3.761, 3.724, 19.987], [2.007, 0.953, 21.752], [0.255, 1.005, 19.796], [10.401, 5.072, 15.963], [7.146, 1.297, 17.774], [7.253, 7.499, 21.386], [0.185, 9.979, 16.279], [8.971, 3.832, 16.112], [2.006, 10.087, 20.28], [5.502, 9.458, 16.272], [3.612, 6.297, 17.659], [6.225, 4.506, 12.773], [8.99, 4.981, 18.12], [1.916, 10.3, 18.174], [1.922, 7.573, 17.995], [3.764, 1.005, 19.798], [2.006, 8.643, 21.808], [3.729, 2.261, 16.37], [3.132, 0.98, 10.472], [7.254, 1.005, 19.798], [0.259, 3.725, 19.985], [5.504, 8.646, 21.814], [2.01, 4.839, 20.274], [9.007, 6.202, 21.753], [5.509, 3.399, 21.8], [4.654, 2.781, 11.224], [10.135, 5.573, 13.915], [2.436, 8.959, 14.519], [7.742, 2.989, 12.965], [4.245, 0.351, 13.723], [1.554, 5.541, 9.508], [4.646, 3.481, 13.042], [8.166, 0.988, 14.452], [3.804, 0.168, 18.192], [5.52, 4.636, 15.039], [8.964, 2.263, 17.425], [0.332, 8.449, 14.259]]}, "run_times": ["melt and quench of 2 cells with the learned potential PET-MAD, 64 runs (156 atoms): 1,979 to 5,468 s each on 4 vCPUs (AMD EPYC, Intel Xeon).", "r²SCAN relaxation, 126 runs (156 atoms): 79 to 797 s each on 16 vCPUs (AMD EPYC, Intel Xeon).", "HSE06 single point, 4 runs (156 atoms): 360 to 636 s each on 16 vCPUs (AMD EPYC, Intel Xeon)."]}